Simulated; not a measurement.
{"formula": "EuRuO4", "space_group": "Pbcn", "property": "effective masses", "method": {"name": "r²SCAN without spin–orbit coupling or phonons, as the bare bands' conductivity masses, averaged over each edge's carriers at 300 K", "program": "The DFT code and BoltzTraP2 26.3.1"}, "notes": ["A carrier's mass is the harmonic mean over directions.", "The distance to the next band is the least at one k-point, among the states within 0.1 eV of the edge.", "Spin–orbit coupling on its heavy atoms can change the masses markedly.", "The moments are held in their order, which a real crystal may have lost at 300 K. Another order, even of nearly the same energy, can halve or double a heavy mass.", "Values are capped at 50 mₑ. A heavier mass is only rough, and the interpolation's noise can make it far too light.", "Coordinates of k are in the reciprocal axes of the conventional cell.", "The remaining notes are on the crystal's structure and ground state.", "r²SCAN puts Eu's filled 4f levels too high, which narrows the gap of a compound of divalent Eu or closes it, and its volume can be 5% too small. It also binds trivalent Eu too weakly, by about 0.6 eV for each Eu atom beyond its usual error, in our test against measurement.", "Beside the open 4f shell of trivalent Ce, Eu or Yb, the gap in r²SCAN usually opens at the 4f levels, and was 4 to 8 times too narrow in our tests on five oxides.", "r²SCAN can choose the wrong magnetic order, or give one to a crystal that really has none."], "caution": "Some of these results are doubtful; see the notes after them.", "structure": {"cell": {"a": 5.184, "b": 12.388, "c": 5.055}, "sites": [["Eu", "4c", 0, 0.1645, 0.25], ["Ru", "4c", 0, 0.4293, 0.25], ["O", "8d", 0.2046, 0.4548, 0.564], ["O", "8d", 0.218, 0.3216, 0.1132]], "relaxed_in": "r²SCAN", "starting_structure": "a guess, made by putting other elements into another crystal's structure, and relaxing or resizing it with learned potentials"}, "values": {"electron_mass_mₑ": 8.1, "electron_masses_by_direction_mₑ": {"along a": 4.1, "along c": 8.4, "along b": "over 50"}, "electron_density_of_states_mass_mₑ": 15, "effective_density_of_conduction_states_at_300_K_per_cm3": 1.4e+21, "conduction_bottom_at": "near k = (0.44, 0.5, 0.1)", "distance_to_the_next_conduction_band_of_its_spin_eV": 0.0, "hole_mass_mₑ": 7.3, "hole_masses_by_direction_mₑ": {"along a": 7.2, "along b": 7.2, "along c": 7.5}, "hole_density_of_states_mass_mₑ": 8.9, "effective_density_of_valence_states_at_300_K_per_cm3": 6.7e+20, "valence_top_at": "zone-boundary point k = (0, 0, 0.5)", "distance_to_the_next_valence_band_of_its_spin_eV": 0.0}, "ground_state": {"method": "r²SCAN", "program": "dft", "energy_above_hull_meV_per_atom": 0, "magnetic_order": "antiferromagnetic"}, "notes_on_the_results": {"notes": ["Electrons, whose edge lies at a point near k = (0.44, 0.5, 0.1): 4.09 mₑ along a, 8.39 along c and 220 along b, with a harmonic mean of 8.14. Their density-of-states mass, with all bands and valleys, is 14.6 mₑ. At the edge's own wavevector, the next band of its spin lies 0.08 eV higher. Among the states within 0.1 eV of the edge, that vertical distance falls to zero.", "HSE06 puts the conduction bottom near k = (0.33, 0, 0), so the electrons' masses may differ from these.", "HSE06 puts the valence top near k = (0.33, 0, 0), so the holes' masses may differ from these.", "The gap of these bands, 0.32 eV, is well under HSE06's, 2.52, but HSE06 can overstate the gaps of such compounds, so either may be the nearer.", "The real crystal may be a metal, without these band edges.", "The remaining notes are on the crystal's structure and ground state.", "Its Eu has a moment of about 6 μB, which marks it as trivalent, or nearly so. The real trivalent ion has no moment in its ground state, since its orbital moment, which is left out here, cancels its spin. r²SCAN also puts its one empty majority-spin 4f level at or just above the Fermi level, which closes any real gap or makes it far too narrow.", "The ground state leaves out spin–orbit coupling, which is strong on Ru, and can change or remove the moments, and with them the order and any gap."], "on_the_method": {"known_error": "We have no test on magnets or on bands as narrow as its electrons' and holes', whose masses depend strongly on the functional, and whose real carriers often hop as small polarons."}}, "run_times": {"this_property": ["r²SCAN single point with band energies, 7 runs (24 atoms, 150 k-points, spin-polarised): from 50 s (bands at 1 k-point) to 6.0 min (bands at 320 k-points) on 16 vCPUs (Intel Xeon), summing to 20 min.", "BoltzTraP2, band interpolation and Boltzmann transport (24 atoms, 16 bands, 391 irreducible k-points): 21 s on 4 vCPUs (Intel Xeon).", "Together these used 5.4 vCPU-hours."]}}